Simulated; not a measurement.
{"formula": "C8H20N2NiO6", "space_group": "P2_1/c", "property": "refractive index and optical absorption", "method": {"name": "r²SCAN+rVV10 by independent particles, moved to HSE06's gap, without excitons, local fields, phonons or spin–orbit coupling", "program": "dft", "known_error": "We have no test on magnets, and in our tests on 54 other crystals with direct gaps over 1.2 eV, it missed the refractive index measured below the gap by 3% on average."}, "notes": ["In a magnet one shift for all transitions is crude, and those within an ion's own shell, which colour many such crystals, are missing.", "The onsets share the error of HSE06's gap. In our tests on 44 magnetic insulators of 3d metals, HSE06 missed the measured gap, mostly an edge of absorption, by 0.7 eV on average, and was usually too wide.", "Coordinates of k are in the reciprocal axes of the conventional cell.", "The remaining notes are on the crystal's structure and ground state.", "Without a U, the gap in r²SCAN+rVV10 of a compound with moments on an open d shell can be several times too narrow.", "r²SCAN+rVV10 can choose the wrong magnetic order, or give one to a crystal that really has none."], "caution": "The crystal's structure or ground state is in some doubt; see the notes after the results.", "values": {"refractive_index_at_long_wavelengths": 1.55, "electronic_permittivity": 2.41, "refractive_index_at_589_nm": 1.56, "refractive_index_at_589_nm_by_polarisation": {"at 6° from a": 1.55, "along b": 1.56, "nearly perpendicular to the ab plane": 1.58}, "birefringence_at_long_wavelengths": 0.036, "birefringence_at_589_nm": 0.037, "abbe_number": 73, "onset_of_direct_absorption_at_1_per_μm_eV": 6.94, "onset_above_band_gap_eV": 1.64, "onset_of_direct_absorption_at_10_per_μm_eV": 7.21, "direct_absorption_at_589_nm_per_μm": 0, "efficiency_of_an_ideal_solar_cell_0.5_μm_thick_by_direct_absorption_percent": 0.0}, "structure": {"cell": {"a": 5.205, "b": 8.884, "c": 12.892, "beta": 92.17}, "sites": [["N", "4e", 0.2294, 0.1614, 0.9357], ["H", "4e", 0.044, 0.5913, 0.9016], ["H", "4e", 0.0567, 0.6627, 0.3501], ["H", "4e", 0.1618, 0.6491, 0.027], ["H", "4e", 0.1595, 0.1982, 0.8652], ["H", "4e", 0.3109, 0.109, 0.4746], ["H", "4e", 0.3542, 0.2422, 0.5753], ["H", "4e", 0.3186, 0.5365, 0.2442], ["H", "4e", 0.4125, 0.1233, 0.9253], ["H", "4e", 0.449, 0.1456, 0.7323], ["H", "4e", 0.4766, 0.5022, 0.8587], ["Ni", "2a", 0, 0, 0], ["C", "4e", 0.0407, 0.6817, 0.9593], ["C", "4e", 0.2318, 0.2114, 0.5083], ["C", "4e", 0.2851, 0.0216, 0.2088], ["C", "4e", 0.4892, 0.0261, 0.7223], ["O", "4e", 0.1275, 0.1158, 0.2431], ["O", "4e", 0.1515, 0.6842, 0.4186], ["O", "4e", 0.271, 0.535, 0.6184]], "relaxed_in": "r²SCAN+rVV10", "starting_structure": "a measured one from the Crystallography Open Database"}, "ground_state": {"method": "r²SCAN+rVV10", "program": "dft", "energy_above_hull_meV_per_atom": 96, "magnetic_order": "ferromagnetic", "kind_of_order_is_decided_in_this_method": false}, "notes_on_the_results": {"notes": ["Every transition is moved up by 2.26 eV, which makes the least direct gap 5.78 eV, as in HSE06. The band gap in HSE06 is 5.30 eV, and without a phonon or the flip of a spin nothing is absorbed between the two.", "The transition across r²SCAN+rVV10's least direct gap, at the zone-boundary point k = (0.5, 0, 0), is forbidden or nearly so: its Kane energy 2|p|²/m is under 0.01 eV. The first transition at that point whose mean Kane energy is 1 eV or more lies 2.07 eV higher.", "Direct absorption that is under 1 per μm, but can still matter in a thick piece, begins at the least direct gap of 5.78 eV.", "Some polarisation reaches 1 per μm at 6.58 eV, and each has done so by 6.93 eV. But they don't all reach it at once until 7.12 eV.", "Up to 13 eV, the mean ε₂, smoothed by 0.1 eV, has peaks of 0.79 at 7.9 eV, 1.9 at 9.3 eV and 1.8 at 11.0 eV.", "The remaining notes are on the crystal's structure and ground state.", "Its volume ends 7% smaller than in the measured structure from which it began. The calculation leaves out thermal and zero-point expansion.", "The magnetic order is undecided, since the lowest states are too close to rank with confidence."]}, "run_times": {"this_property": ["HSE06 single point with band energies (74 atoms, 16 k-points, bands at 5 k-points, spin-polarised): 1.7 min on 32 vCPUs (Intel Xeon).", "r²SCAN+rVV10 single point with independent-particle optics (74 atoms, 72 k-points, 36-point k-mesh for the optics, 287 bands, k·p interpolation between the k-points, spin-polarised): 70 s on 16 vCPUs (AMD EPYC).", "r²SCAN+rVV10 single point with independent-particle optics (74 atoms, 72 k-points, 1 k-point for the optics, 115 empty bands, spin-polarised): 2.6 min on 16 vCPUs (Intel Xeon).", "Together these used 1.9 vCPU-hours."]}}